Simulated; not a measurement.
{"formula": "Rb3La3PaS8", "space_group": "R-3m", "property": "orbital make-up of the electronic states", "method": {"name": "r²SCAN+rVV10, with Löwdin's projections of the states", "program": "our DFT code", "known_error": "In our tests on 61 crystals, our DFT code and VASP agreed within 0.05 eV on a centre and 1 point on a share nine times in ten, but another choice of orbitals often changes a share by 10 to 60% of itself, and typically moves a centre by 0.1 eV, or by 0.3 for an early metal's d and 0.7 for a metal's p."}, "notes": ["Our DFT code projects the states on free atoms' orbitals, made orthogonal by Löwdin's method, and our own script averages over energy, so counts and shares are approximate.", "A shell's centre is the mean energy of the middle 80% of its filled states, over all its element's atoms, and its marks are the means around their 10% and 90% points. Its count includes its share of the bonds, so a formally empty shell has one too.", "Energies are from the valence-band top, and states are counted down to −12 eV, or −17 for Rb 4p, La 5d, Pa 6d and S 3p. A shell may have gaps between its marks, so its centre is a mean and needn't be a level. Weight in a distant band can pull a mark far out, and the centre too.", "In reality the 5f states of Pa are much changed by spin–orbit coupling and by correlation, which are left out, so their figures are only a rough guide.", "The shares of the highest filled and the lowest empty state are means over any states that are degenerate with them. Those within 0.3 eV can differ, since a flatter band nearby can outweigh that state.", "The rest of the states lies in shells that aren't named, such as most elements' outer s, or in no orbital, as between the atoms. Most metals' empty p shells aren't projected on, so their neighbours' counts and shares take in part of that weight.", "The d shells of La and Pa are wide enough to take in part of the neighbours' states, so their weight in the filled states can be too high.", "The f shell of La is empty in the free atom, so its count is mixed in from other states, and its weight in the filled states depends much on the projection.", "r²SCAN puts the empty f levels of La too low, so their share of the lowest empty states can be too high.", "These states are calculated without spin–orbit coupling, which would split Rb 4p.", "The remaining notes are on the crystal's structure and ground state.", "Few compounds of Pa have been made, so a missing competing phase is likelier than usual.", "A partly filled 5f shell has several states in r²SCAN, and a calculation can end in one that is up to 0.1 eV per atom above the lowest, with another gap and another ranking of the magnetic orders.", "r²SCAN puts the filled 5f levels of protactinium too high and the empty ones too low, so the real gap may be much wider than r²SCAN's.", "With spin–orbit coupling a gap in r²SCAN+rVV10 is usually too narrow, so it needn't be nearer the real one than the gap without.", "r²SCAN+rVV10 can choose the wrong magnetic order, or give one to a crystal that really has none."], "caution": "The crystal's structure or ground state is in some doubt; see the notes after the results.", "values": {"filled_shells": {"Rb 4p": {"electrons_per_atom": 6.0, "centre_eV": -12.0, "lower_mark_eV": -12.5, "upper_mark_eV": -11.8}, "La 5d": {"electrons_per_atom": 1.7, "centre_eV": null, "lower_mark_eV": null, "upper_mark_eV": -3.0}, "La 4f": {"electrons_per_atom": 0.2, "centre_eV": -2.83, "lower_mark_eV": -3.8, "upper_mark_eV": -2.5}, "Pa 6d": {"electrons_per_atom": 2.4, "centre_eV": null, "lower_mark_eV": null, "upper_mark_eV": -3.3}, "Pa 5f": {"electrons_per_atom": 1.8, "centre_eV": -1.28, "lower_mark_eV": -3.3, "upper_mark_eV": 0.0}, "S 3p": {"electrons_per_atom": 4.8, "centre_eV": -3.32, "lower_mark_eV": -4.2, "upper_mark_eV": -2.6}}, "shares_within_0.3_eV_of_the_valence_band_top_percent": {"Pa 5f": 95, "La 5d": 2, "S 3p": 1, "La 4f": 1, "the rest": 1}, "shares_within_0.3_eV_of_the_conduction_band_bottom_percent": {"Pa 5f": 42, "La 5d": 35, "Pa 6d": 7, "S 3p": 6, "La 4f": 4, "the rest": 8}, "shares_of_the_highest_filled_state_percent": {"Pa 5f": 99, "La 4f": 1}, "shares_of_the_lowest_empty_state_percent": {"La 5d": 52, "Pa 6d": 23, "S 3p": 10, "the rest": 15}, "other_spins_edge_below_the_valence_band_top_eV": 2.38, "other_spins_edge_above_the_conduction_band_bottom_eV": 0.08, "top_and_bottom_have_opposite_spins": false}, "structure": {"cell": {"a": 8.488, "c": 23.026}, "sites": [["Rb", "9d", 0.5, 0, 0.5], ["La", "9e", 0.5, 0, 0], ["Pa", "3a", 0, 0, 0], ["S", "6c", 0, 0, 0.2669], ["S", "18h", 0.1585, 0.8415, 0.0638]], "relaxed_in": "r²SCAN+rVV10", "starting_structure": "a calculated one from the Alexandria database"}, "ground_state": {"method": "r²SCAN+rVV10", "program": "our DFT code", "energy_above_hull_meV_per_atom": 28, "magnetic_order": "ferromagnetic", "kind_of_order_is_decided_in_this_method": false}, "notes_on_the_results": {"notes": ["Part of La 5d lies far down, among the s bands, which pull its lower mark down to −12.8 eV, and can pull its centre too, which comes out at −4.57 eV, so neither is given as a value.", "Part of Pa 6d lies far down, among the s bands, which pull its lower mark down to −13.2 eV, and can pull its centre too, which comes out at −5.34 eV, so neither is given as a value.", "The highest energy at which Rb 4p holds most of the states is −11.59 eV, and the next band begins 6.80 eV above that.", "The remaining notes are on the crystal's structure and ground state.", "The ground state's moments on protactinium are the spins alone, without the orbital moments that spin–orbit coupling brings. The real moments on protactinium, and their order, may be quite different, or they may vanish.", "The magnetic order is undecided, since the lowest states are too close to rank with confidence. The spins lie 8.5 Å or more apart and hardly couple, so they would be paramagnetic at all but the lowest temperatures.", "The gap depends on the order: in r²SCAN+rVV10 and on the same k-points, another state, with opposed spins and no net moment, has a gap that is 0.05 eV wider."]}, "run_times": {"this_property": ["Our DFT code, r²SCAN+rVV10 single point with density of states (15 atoms, 4×4×4 k-mesh, 8×8×8 k-mesh for the density of states, spin-polarised): 41 s on 16 vCPUs (AMD EPYC)."]}}